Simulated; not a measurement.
{"formula": "VPt6Ag", "space_group": "P4/mmm", "property": "plasma frequency and Fermi velocity", "method": {"name": "r²SCAN", "program": "The DFT code and BoltzTraP2 26.3.1", "known_error": "In our tests on 28 metals, its plasma frequencies missed the measured ones by 13% in the median and were mostly too high, most of all in the magnets Fe and FeSn, at 1.7 and 2.6 times the measured."}, "notes": ["BoltzTraP2 interpolated the bands from 3919 irreducible k-points. The sums over the Fermi surface are at 300 K, without spin–orbit coupling. The plasma frequency is Drude's, unscreened. All electrons are taken to have one mean free path λ, which isn't calculated. Correlations that make electrons heavier are left out.", "These are the figures of the magnetic order that is given, and can change much with that order.", "The remaining notes are on the crystal's structure and ground state.", "r²SCAN can give a metal moments that are too large, or that the real one lacks, and can choose the wrong order."], "structure": {"cell": {"a": 3.928, "c": 7.841}, "sites": [["V", "1a", 0, 0, 0], ["Pt", "1c", 0.5, 0.5, 0], ["Pt", "1d", 0.5, 0.5, 0.5], ["Pt", "4i", 0, 0.5, 0.2382], ["Ag", "1b", 0, 0, 0.5]], "relaxed_in": "r²SCAN", "starting_structure": "a calculated one from the Alexandria database"}, "values": {"plasma_frequency_eV": 4.4, "rms_fermi_velocity_1e5_m_per_s": 3.24, "resistivity_times_mean_free_path_1e-16_ohm_m2": 9.15, "lowest_plasma_frequency_eV": 3.38, "highest_plasma_frequency_eV": 4.83, "resistivity_times_mean_free_path_along_best_axis_1e-16_ohm_m2": 7.7, "resistivity_times_mean_free_path_along_worst_axis_1e-16_ohm_m2": 14.7}, "ground_state": {"method": "r²SCAN", "program": "dft", "energy_above_hull_meV_per_atom": 9, "magnetic_order": "antiferromagnetic"}, "notes_on_the_results": {"notes": ["The plasma frequency is 4.83 eV in the ab plane and 3.38 along c, with a root mean square of 4.40. On their own k-mesh, these sums have 1.06 states per eV and atom at the Fermi level.", "The resistivity times λ is 7.70 × 10⁻¹⁶ Ω m² in the ab plane and 14.7 along c, with a harmonic mean of 9.15."]}, "run_times": {"this_property": ["r²SCAN single point with band energies, 27 runs (16 atoms, 400 k-points, spin-polarised): from 24 s (bands at 38 k-points) to 86 s (bands at 326 k-points) on 16 vCPUs, summing to 29 min.", "BoltzTraP2, band interpolation and Boltzmann transport, 5 runs (16 atoms, 24 bands): from 6 s (38 irreducible k-points) to 28 s (1,391 irreducible k-points) on 4 vCPUs (AMD EPYC), summing to 58 s.", "BoltzTraP2, band interpolation and Boltzmann transport (16 atoms, 24 bands, 3,919 irreducible k-points): 2.0 min on 32 vCPUs (AMD EPYC).", "Together these used 8.9 vCPU-hours."]}}